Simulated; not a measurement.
{"formula": "Sr2PdInO6", "space_group": "P2_1/c", "property": "orbital make-up of the electronic states", "method": {"name": "r²SCAN, with Löwdin's projections of the states", "program": "our DFT code", "known_error": "In our tests on 61 crystals, our DFT code and VASP agreed within 0.05 eV on a centre and 1 point on a share nine times in ten, but another choice of orbitals often changes a share by 10 to 60% of itself, and typically moves a centre by 0.1 eV, or by 0.3 for an early metal's d and 0.7 for a metal's p."}, "notes": ["Our DFT code projects the states on free atoms' orbitals, made orthogonal by Löwdin's method, and our own script averages over energy, so counts and shares are approximate.", "A shell's centre is the mean energy of the middle 80% of its filled states, over all its element's atoms, and its marks are the means around their 10% and 90% points. Its count includes its share of the bonds, so a formally empty shell has one too.", "What a shell has below the lowest energy that is counted, as in the 2s bands of N, O and F, is left out, so its count can be short.", "Energies are from the Fermi level, and states are counted down to −12 eV, or −17 for In 5s. A shell may have gaps between its marks, so its centre is a mean and needn't be a level. Weight in a distant band can pull a mark far out, and the centre too.", "Densities of states are of both spins, and are converged to about 5%, except beside narrow peaks and in dips. Those at the Fermi level are averaged over about 0.1 eV, so beside a steep edge they take in its tail.", "The rest of the states lies in shells that aren't named, such as most elements' outer s, or in no orbital, as between the atoms. Most metals' empty p shells aren't projected on, so their neighbours' counts and shares take in part of that weight.", "The empty d shell of Sr is projected on for the shares, and not for the counts.", "The d shell of Sr is wide enough to take in part of the neighbours' states, so its weight at the Fermi level can be too high.", "These states are calculated without spin–orbit coupling, which would split In 5p.", "The remaining notes are on the crystal's structure and ground state.", "Without a U, r²SCAN can turn an insulating oxide or halide with moments into a metal.", "r²SCAN can give a metal moments that are too large, or that the real one lacks, and can choose the wrong order."], "structure": {"cell": {"a": 5.701, "b": 5.711, "c": 9.833, "beta": 125.1}, "sites": [["Sr", "4e", 0.2418, 0.0368, 0.7494], ["Pd", "2a", 0, 0, 0], ["In", "2d", 0.5, 0, 0.5], ["O", "4e", 0.1621, 0.2216, 0.4608], ["O", "4e", 0.2383, 0.7046, 0.461], ["O", "4e", 0.3146, 0.0142, 0.2405]], "relaxed_in": "r²SCAN", "starting_structure": "a calculated one from the Alexandria database"}, "values": {"filled_shells": {"Pd 4d": {"electrons_per_atom": 7.7, "centre_eV": -4.04, "lower_mark_eV": -5.7, "upper_mark_eV": -0.4}, "In 5s": {"electrons_per_atom": 0.5, "centre_eV": -5.5, "lower_mark_eV": -6.6, "upper_mark_eV": -2.2}, "In 5p": {"electrons_per_atom": 0.7, "centre_eV": -3.36, "lower_mark_eV": -5.5, "upper_mark_eV": -1.1}, "O 2p": {"electrons_per_atom": 5.0, "centre_eV": -1.9, "lower_mark_eV": -4.9, "upper_mark_eV": -0.4}}, "states_at_the_fermi_level_per_eV_per_atom": 0.54, "mean_states_per_eV_per_atom_in_ranges_from_the_fermi_level": {"−1.5 to 0 eV": 1.17, "−0.3 to 0 eV": 0.77, "0 to 0.3 eV": 0.33, "0 to 1.5 eV": 0.069}, "shares_at_the_fermi_level_percent": {"O 2p": 70, "Pd 4d": 25, "Sr 4d": 3, "the rest": 3}, "states_at_the_fermi_level_per_eV_per_atom_of_its_element": {"Sr 4d": 0.074, "Pd 4d": 1.34, "In 5s": 0.01, "In 5p": 0.019, "O 2p": 0.63}}, "ground_state": {"method": "r²SCAN", "program": "our DFT code", "energy_above_hull_meV_per_atom": 64, "magnetic_order": "ferromagnetic"}, "notes_on_the_results": {"notes": ["Within 1.5 eV of the Fermi level the density of states, per eV and atom and averaged over about 0.1 eV, is highest (1.51) at −0.75 eV. It stays above half of that from −1.73 to −0.18 eV, which reaches beyond those 1.5 eV. Unaveraged, it is under 0.002, as in a gap or a very light band, from about +0.38 to +1.43 eV."]}, "run_times": {"this_property": ["Our DFT code, r²SCAN single point with density of states, 2 runs (20 atoms, 180 k-points, 1,152-point k-mesh for the density of states, spin-polarised): 2.4 to 2.5 min each on 16 vCPUs (AMD EPYC).", "Of these, the runs added for the analysis of the shells (methods run: r²SCAN) used 38 vCPU-minutes.", "Of these, the runs added for the analysis of the Fermi level (methods run: r²SCAN) used 39 vCPU-minutes.", "A calculation may also rest on runs that weren't added for it."]}}